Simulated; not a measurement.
{"formula": "Bi(BF4)3", "space_group": "P6_3/m", "property": "refractive index and optical absorption", "method": {"name": "r²SCAN by independent particles, moved to HSE06's gap, without excitons, local fields, phonons or spin–orbit coupling", "program": "dft", "known_error": "In our tests on 54 crystals with direct gaps over 1.2 eV, it missed the refractive index measured below the gap by 3% on average, while Abbe numbers were about a quarter too high, and absorption near the edge was often only half the measured."}, "notes": ["If p, d or f levels of Bi form a band edge, spin–orbit coupling mixes them, which can brighten a weak or forbidden transition, though not one that parity forbids.", "The onsets share the error of HSE06's gap. In our tests on 56 compounds of Tl, Pb or Bi, HSE06 without spin–orbit coupling missed the measured gap by 0.5 eV on average, and was usually too wide.", "The remaining notes are on the crystal's structure and ground state.", "Without spin–orbit coupling, the gap in r²SCAN of a compound of Pb, Bi or Po can be far wider than the real one, as it is in PbTe and Bi₂Te₃.", "With spin–orbit coupling a gap in r²SCAN is usually too narrow, so it needn't be nearer the real one than the gap without."], "caution": "Some of these results are doubtful; see the notes after them.", "structure": {"cell": {"a": 8.947, "c": 5.754}, "sites": [["Bi", "2c", "1/3", "2/3", 0.25], ["B", "6h", 0.3836, 0.0923, 0.25], ["F", "6h", 0.0245, 0.4738, 0.25], ["F", "6h", 0.2123, 0.0115, 0.25], ["F", "12i", 0.2018, 0.7456, 0.5515]], "relaxed_in": "r²SCAN", "starting_structure": "a guess, made by putting other elements into another crystal's structure, and relaxing or resizing it with learned potentials"}, "values": {"refractive_index_at_long_wavelengths": 1.45, "electronic_permittivity": 2.11, "refractive_index_at_589_nm": 1.46, "birefringence_at_long_wavelengths": 0.001, "birefringence_at_589_nm": 0.001, "abbe_number": 75, "onset_of_direct_absorption_at_1_per_μm_eV": 8.16, "onset_above_band_gap_eV": 0.21, "onset_of_direct_absorption_at_10_per_μm_eV": 8.24, "direct_absorption_at_589_nm_per_μm": 0, "efficiency_of_an_ideal_solar_cell_0.5_μm_thick_by_direct_absorption_percent": 0.0}, "ground_state": {"method": "r²SCAN", "program": "dft", "energy_above_hull_meV_per_atom": 0, "magnetic_order": "none"}, "notes_on_the_results": {"notes": ["Every transition is moved up by 1.28 eV, which makes the least direct gap 8.16 eV, as in HSE06. The band gap in HSE06 is 7.96 eV, and without phonons nothing is absorbed between the two.", "The transition across r²SCAN's least direct gap, at K, is weak: its Kane energy 2|p|²/m is 0.45 eV, as a mean over polarisations (0.55 across c and 0.26 along c). That is summed over the 6 transitions within about 0.03 eV of the lowest. The first transition at that point whose mean Kane energy is 1 eV or more lies 0.15 eV higher. But absorption is strong just above that gap, so the transition across the least direct gap doesn't describe the edge.", "The polarisations' onsets lie close together: their spread, from where one reaches 1 per μm to where all do, is 0.04 eV.", "Up to 15 eV, the mean ε₂, smoothed, has 7 peaks, of which the lowest in energy and the most prominent are 2.3 at 8.5 eV, 2.9 at 9.1 eV, 2.4 at 9.7 eV and 1.1 at 13.1 eV.", "Spin–orbit coupling, which is left out, narrows the least direct gap by 1.67 eV, and may move the onsets by as much."]}, "run_times": {"this_property": ["HSE06 single point with band energies (32 atoms, 36 k-points, bands at 2 k-points): 40 s on 16 vCPUs (AMD EPYC).", "r²SCAN single point with independent-particle optics, 2 runs (32 atoms, 80 k-points): 36 s (1 k-point for the optics, 67 empty bands) and 14 min (101 empty bands) on 4 vCPUs (AMD EPYC).", "Together these used 70 vCPU-minutes."]}}